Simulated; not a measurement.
{"formula": "Tm2MoSbO8", "space_group": "Cmmm", "property": "refractive index and optical absorption", "method": {"name": "r²SCAN+U by independent particles, moved to HSE06's gap, without excitons, local fields, phonons or spin–orbit coupling", "program": "our DFT code", "known_error": "We have no test on magnets or with 4f electrons held in the core, and in our tests on 54 other crystals with direct gaps over 1.2 eV, it missed the refractive index measured below the gap by 3% on average."}, "notes": ["In a magnet one shift for all transitions is crude, and those within an ion's own shell, which colour many such crystals, are missing. If p, d or f levels of Sb form a band edge, spin–orbit coupling mixes them, which can brighten a weak or forbidden transition, though not one that parity forbids, and can shrink the spread between polarisations. The 4f electrons of Tm are held in the core, so every transition from or to them is missing, and the real crystal can absorb light below these onsets.", "Spin–orbit coupling, which is left out, may change the gap and this spectrum.", "Spin–orbit coupling, which is left out, may lower the onsets.", "The onsets share the error of HSE06's gap. In our one test on a magnet of a 4d or 5d metal HSE06's gap was about 2 eV wider than the measured one, and in 44 magnetic insulators of 3d metals it missed by 0.7 eV on average.", "The remaining notes are on the crystal's structure and ground state.", "Tm is calculated as trivalent, with its 4f electrons held in the core, so their moment and levels are left out. Its PAW file is pslibrary's, regenerated with an added f projector that was set by agreement with VASP.", "Tm's empty 4f level may really lie below the conduction band, and narrow the gap.", "VASP's runs for spin–orbit coupling didn't start from the ground state's filling of the orbitals, and with a U they may have ended in others.", "The gap in r²SCAN+U may be too narrow, but a U on Mo or W can also open a gap in a crystal that is really a metal.", "The ground state's values with spin–orbit coupling are our DFT code's without it, plus the changes that VASP finds in r²SCAN+U, since our DFT code can't add it with our PAW files that hold 4f electrons in the core.", "r²SCAN+U can choose the wrong magnetic order, or give one to a crystal that really has none.", "A U can give moments to a compound with one d electron that really has none, as it does the metal SrVO₃, and VO₂, whose ions really pair."], "caution": "Some of these results are doubtful; see the notes after them.", "values": {"refractive_index_at_long_wavelengths": 2.16, "electronic_permittivity": 4.68, "refractive_index_at_589_nm": 2.27, "refractive_index_at_589_nm_by_polarisation": {"along a": 2.4, "along b": 2.05, "along c": 2.34}, "birefringence_at_long_wavelengths": 0.281, "birefringence_at_589_nm": 0.345, "abbe_number": 13, "onset_of_direct_absorption_at_1_per_μm_eV": 3.12, "onset_above_band_gap_eV": 0.17, "onset_of_direct_absorption_at_10_per_μm_eV": 3.58, "direct_absorption_at_589_nm_per_μm": 0, "efficiency_of_an_ideal_solar_cell_0.5_μm_thick_by_direct_absorption_percent": 3.3}, "structure": {"cell": {"a": 6.752, "b": 6.988, "c": 6.479}, "sites": [["Tm", "4k", 0, 0, 0.2514], ["Mo", "2b", 0.5, 0, 0], ["Sb", "2c", 0.5, 0, 0.5], ["O", "4g", 0.2219, 0, 0], ["O", "4h", 0.2116, 0, 0.5], ["O", "8n", 0, 0.3198, 0.2515]], "relaxed_in": "r²SCAN+U (U = 2.7 eV on Mo)", "starting_structure": "a calculated one from the Alexandria database"}, "ground_state": {"method": "r²SCAN+U", "program": "our DFT code", "energy_above_hull_meV_per_atom": 72, "magnetic_order_without_4f_moments": "antiferromagnetic"}, "notes_on_the_results": {"notes": ["Every transition is moved up by 0.24 eV, which makes the least direct gap 2.97 eV, as in HSE06. That is also its band gap, to within 0.02 eV.", "The transition across r²SCAN+U's least direct gap is forbidden or nearly so: its Kane energy 2|p|²/m is under 0.01 eV. The first transition at that point whose mean Kane energy is 1 eV or more lies 2.55 eV higher.", "Some polarisation reaches 1 per μm at 3.08 eV, and at 3.44 eV all of them do, a spread of 0.36 eV. By axis, it is first reached at 3.16 eV along a, 3.44 eV along b and 3.08 eV along c.", "Up to 10 eV, the mean ε₂, smoothed by 0.1 eV, has peaks of 4.1 at 4.6 eV and 4.7 at 8.7 eV.", "Sunlight (AM1.5G) offers 2.1 mA/cm² above the band gap of 2.95 eV, of which a film 500 nm thick on a mirror, with no reflection at its front, absorbs 1.4. With only the radiative loss of a perfect absorber with that gap, a film's efficiency would be 3.3%.", "The order of its spins splits polarisations that the given structure makes alike, so the spread of the onsets is unsure, and the birefringence may owe something to that order.", "HSE06 can hold up moments and open a false gap in a compound of a 4d or 5d metal that is really a metal, as many ruthenates and molybdates are."]}, "run_times": {"this_property": ["Our DFT code, HSE06 single point with band energies, 2 runs (24 atoms, 30 k-points, bands at 7 k-points, spin-polarised): 10 to 11 min each on 16 vCPUs (Intel Xeon).", "Our DFT code, PBEsol+U single point, 2 runs (24 atoms, 12 k-points, spin-polarised): 6 to 8 s each on 4 vCPUs (AMD EPYC).", "Our DFT code, PBEsol+U search for the lowest filling of the orbitals (24 atoms, 12 k-points, spin-polarised, light settings): 12 s on 4 vCPUs (AMD EPYC).", "Our DFT code, r²SCAN+U single point with independent-particle optics (24 atoms, 128 k-points, 197 bands, k·p interpolation between the k-points, spin-polarised): 1.8 min on 16 vCPUs (Intel Xeon).", "Our DFT code, r²SCAN+U single point with independent-particle optics (24 atoms, 128 k-points, 1 k-point for the optics, 67 empty bands, spin-polarised): 35 s on 16 vCPUs (Intel Xeon).", "Together these used 6.4 vCPU-hours."]}}